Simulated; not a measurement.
{"fragment": "O", "formula": "O", "covered_by": "PF3*, 3 in the cell, or 2.9 a nm²", "face": "Ru(0001)", "about": "Part of a network of reactions for the thermal atomic layer deposition of Ru on itself. The slab was cut from the crystal at rev-vdW-DF2's lattice (a = 2.711, c = 4.276 Å), and is 6.4 Å thick, with its lowest 50% of atoms held. In rev-vdW-DF2's tests of this slab with Cl, CO and an adatom, a finer k-mesh than the energies' moved an energy of adsorption by up to 0.01 eV (0.5%), a wider cell (where the site was the same) by 0.01 eV (0.6%), and more held layers by 0.07 eV (3.3%), where the percentages are of those energies' mean size.", "method": "Plane-wave PAW DFT in our DFT code. rev-vdW-DF2 made the structures and vibrations, from starts that learned potentials proposed, and r²SCAN+rVV10, optB88-vdW and RPBE are single points on those structures. optB88-vdW is close kin to rev-vdW-DF2, so their agreement shows little. RPBE has no dispersion, so it binds large fragments too weakly, to the slab and to each other. A star marks what is adsorbed. Energies are electronic, with no zero-point energy unless they say so. PET-MAD ran with D3 dispersion. The slab is Ru64, with its lowest 32 atoms held, in a cell of 1.02 nm² by 22.5 Å, with a dipole correction. Its k-mesh is 2×2 shifted for structures and 3×3 shifted for energies, which are extrapolated from a Gaussian smearing of 0.2 eV. Each energy had a search for lower electronic states. rev-vdW-DF2's also tested for a magnet, and the other methods have spin only where it found one. In a bond or a structure the slab's atoms are marked (s) and the layer's (l), and z is from the slab's highest atom under the layer alone. Atoms count as bonded within 1.22 times the sum of their covalent radii plus 0.1 Å, and hollows of different stacking aren't told apart. Wavenumbers are with the slab held still, so by the reduced mass the stretch of a bond to one of its atoms is too low, by up to about half where that atom is much the lighter. The layer is held still too, so the stretch of a heavy atom's bond to one of its light atoms can be several times too low. The layer's copies are spectators, and whatever the equation names is added to them. Every structure has that same count, which stay whole on the slab but are arranged anew, and its energy is taken against the layer alone, as its own search arranged it, which needn't be the lowest way. What is added can squeeze the spectators into the rest of a small cell, which can cost more than on a wide face at this coverage. Only a metal atom that is added, bare or in a complex, may bond to spectators, and not if one of its ligands is their like. Any other bond to one counts as another species, and so as another step. Whether such a layer would form, or last at a process's temperature, isn't tested here.", "the_layer_alone_in_rev-vdW-DF2": {"copies_by_their_bonds": {"P to 1 Ru": 3}}, "known_errors": ["Against 9 binding energies of H, O and small molecules on Ru, Rh and Ir, derived from measurements, the mean absolute error was 0.33 eV (29% of the mean size) in rev-vdW-DF2, 0.49 (43%) in r²SCAN+rVV10, 0.33 (29%) in optB88-vdW and 0.29 (25%) in RPBE. In rev-vdW-DF2, all of them were too strong. RPBE's error is mostly that of NH₃ and two alkanes, which it binds too weakly or not at all. In rev-vdW-DF2, 7 differences between them of over 0.2 eV (0.61 on average) were 25% off, and 100% had the right sign. So rev-vdW-DF2 missed our pass mark (0.2 eV and 25%, with differences under 50% off and 85% right in sign). Trends between faces are barely tested. No measured case had a halogen, a precursor or a large ligand, or was on Mo or a compound.", "That check is of clean faces. Among spectators only two values were checked, water's binding among O on Ru and CO's barrier to burning among O on Rh (with 0.44 of a layer, against the measured 0.5), and the mean absolute error was 0.18 eV (20% of the mean size) in rev-vdW-DF2, 0.33 (37%) in r²SCAN+rVV10, 0.18 (21%) in optB88-vdW and 0.27 (30%) in RPBE. These are too few for a pass.", "A lower arrangement may exist. A fragment that is no step's reactant has seldom had such a start.", "Of 161 random states and tops on covered faces, a search twice as long from another seed found one lower by over 0.1 eV for 29 (18%), by 1.12 eV at most, and only a higher one for 25. It found one for 1 of the 2 that had none.", "In 14 random cases with no spin in the narrower cells, VASP's r²SCAN+rVV10 gave the saddles' heights over their two ends within 0.008 eV of this program's on average (1.0% of their mean size), and 0.04 eV at worst."], "search": "The learned potential PET-MAD relaxed 72 starts, and then 32 changes to the lowest. Some were set aside, as it bonded to a spectator (5 starts). Another learned potential relaxed the lowest again. DFT relaxed 5 of the proposed structures.", "reaction": "H2O(g) → O* + H2(g)", "its_energy_eV": {"covered": {"rev-vdW-DF2": -0.58, "r²SCAN+rVV10": -0.64, "optB88-vdW": -0.63, "RPBE": -0.05, "range": "0.59 eV, 124% of their mean size (0.06 eV without RPBE)", "signs": "agree"}, "clean": {"rev-vdW-DF2": -0.63, "r²SCAN+rVV10": -0.72, "optB88-vdW": -0.68, "RPBE": -0.18}}, "rise_from_the_clean_face_eV": {"rev-vdW-DF2": 0.05, "r²SCAN+rVV10": 0.08, "optB88-vdW": 0.05, "RPBE": 0.13, "range": "0.08 eV, of values near zero (0.03 eV without RPBE)", "signs": "agree"}, "in_rev-vdW-DF2": {"bonded": "O to 3 Ru", "bonded_on_the_clean_face": "O to 3 Ru", "bonds_to_the_slab_Å": {"O1–Ru(s)": [1.98, 1.99, 2.01]}, "bader_charge_e": -0.86, "work_function_eV": {"the_layer_alone": 5.68, "with_it": 5.69}, "wavenumbers_cm-1": "379 409 474", "to_the_nearest_spectators_Å": ["O1–P(l) 3.50", "O1–P(l) 3.52", "O1–F(l) 5.44"], "structure_Å": "O1 0.00 0.00 1.07; Ru(s) -1.44 -0.83 -0.05; Ru(s) -0.02 1.64 -0.05; Ru(s) 1.41 -0.84 -0.05; P(l) -2.91 1.60 2.20; P(l) -0.03 -3.33 2.20; F(l) -0.71 5.04 2.98"}, "run_times": ["a search for a fragment's layers with the learned potential PET-MAD (96 atoms): 1,696 s on 16 vCPUs (AMD EPYC).", "anneals by molecular dynamics, and relaxations with a learned potential, and not DFT (76 atoms): 89 s on one shared H100.", "relaxations with a learned potential, and not DFT, 2 runs (76 to 77 atoms): 1 to 2 s each on one shared H100.", "rev-vdW-DF2 relaxation of a slab in our DFT code, 9 runs (76 to 77 atoms): 50 to 203 s each on 16 vCPUs (AMD EPYC, Intel Xeon).", "rev-vdW-DF2 single point on a slab in our DFT code, with a search for lower electronic states, 3 runs (76 to 77 atoms): 54 to 447 s each on 16 vCPUs (AMD EPYC, Intel Xeon).", "a search for a fragment's poses with the learned potential PET-MAD (65 atoms): 27 s on 16 vCPUs (AMD EPYC).", "a search for a fragment's poses among spectators with the learned potential PET-MAD (77 atoms): 280 s on 16 vCPUs (AMD EPYC).", "r²SCAN+rVV10 single point on a slab in our DFT code, with a search for lower electronic states, 2 runs (76 to 77 atoms): 126 to 476 s each on 16 vCPUs (AMD EPYC, Intel Xeon).", "optB88-vdW single point on a slab in our DFT code, with a search for lower electronic states, 2 runs (76 to 77 atoms): 47 to 69 s each on 16 vCPUs (AMD EPYC, Intel Xeon).", "RPBE single point on a slab in our DFT code, with a search for lower electronic states, 2 runs (76 to 77 atoms): 32 to 72 s each on 16 vCPUs (AMD EPYC, Intel Xeon).", "rev-vdW-DF2 force constants of an adsorbate by finite differences in our DFT code (77 atoms): 216 s on 16 vCPUs (Intel Xeon)."]}